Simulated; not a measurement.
{"formula": "Ti3Pt4Sb4", "space_group": "I-42m", "property": "Seebeck coefficient against doping and temperature", "of": {"carriers": "holes"}, "method": {"name": "Boltzmann equation at a constant relaxation time, on HSE06's bands with spin–orbit coupling", "program": "The DFT code and BoltzTraP2 26.3.1", "known_error": "In our tests on 16 doped crystals with gaps under 1 eV in r²SCAN, it missed 66 measured coefficients by 20 μV/K in the median, and nine in ten by under 70. Our tests had bands that were fitted to HSE06's levels at fewer k-points."}, "notes": ["In an intermetallic compound of a transition metal, HSE06 can make the gap far too wide.", "Each mass is that of one parabolic band with as many holes and the same conductivity or Seebeck coefficient.", "The values without an axis are for grains of all orientations side by side.", "While one sign of carrier conducts, the coefficient depends on how the relaxation time changes with energy, and not on its length. The second set of values has scattering in proportion to the density of states, which in doped crystals missed measurements by more, nearly always falling short, and sometimes had the wrong sign.", "Doping only moves the Fermi level in the static crystal's bands, which is crude at 10²¹ per cm³. Phonon drag and polarons are left out, and whether the crystal can be so doped or so heated isn't calculated."], "caution": "Some of these results are doubtful; see the notes after them.", "structure": {"cell": {"a": 6.207, "c": 12.18}, "sites": [["Ti", "2a", 0, 0, 0], ["Ti", "4d", 0, 0.5, 0.25], ["Pt", "8i", 0.2319, 0.2319, 0.1309], ["Sb", "4c", 0, 0.5, 0], ["Sb", "4e", 0, 0, 0.2684]], "relaxed_in": "r²SCAN", "starting_structure": "a calculated one from the Open Quantum Materials Database"}, "values": {"net_doping_per_cm3": [1e+18, 1e+19, 1e+20, 1e+21], "seebeck_coefficient_microvolt_per_K": {"300 K": [620, 423, 236, 92], "600 K": [726, 528, 332, 153], "900 K": [762, 577, 380, 188]}, "seebeck_coefficient_with_scattering_by_density_of_states_microvolt_per_K": {"300 K": [529, 333, 156, 36], "600 K": [647, 449, 256, 92], "900 K": [692, 515, 319, 140]}, "seebeck_coefficient_by_axis_microvolt_per_K": {"a": {"300 K": [617, 420, 231, 84], "600 K": [717, 519, 323, 143], "900 K": [754, 568, 370, 180]}, "c": {"300 K": [634, 437, 256, 117], "600 K": [757, 559, 363, 180], "900 K": [783, 603, 405, 210]}}, "conductivity_over_relaxation_time_1e18_per_ohm_m_s": {"300 K": [0.027, 0.27, 2.5, 21], "600 K": [0.02, 0.2, 2.0, 17], "900 K": [0.017, 0.16, 1.6, 15]}, "conductivity_over_relaxation_time_by_axis_1e18_per_ohm_m_s": {"a": {"300 K": [0.033, 0.32, 3.1, 24], "600 K": [0.024, 0.24, 2.3, 19], "900 K": [0.018, 0.18, 1.8, 16]}, "c": {"300 K": [0.015, 0.15, 1.4, 15], "600 K": [0.014, 0.14, 1.4, 14], "900 K": [0.013, 0.13, 1.3, 12]}}, "undoped_seebeck_coefficient_microvolt_per_K": {"600 K": 174, "900 K": 108}, "undoped_seebeck_coefficient_with_scattering_by_density_of_states_microvolt_per_K": {"600 K": -251, "900 K": -107}, "undoped_seebeck_coefficient_by_axis_microvolt_per_K": {"a": {"600 K": 309, "900 K": 153}, "c": {"600 K": -151, "900 K": 0}}, "undoped_conductivity_over_relaxation_time_1e18_per_ohm_m_s": {"600 K": 1.7e-05, "900 K": 0.0027}, "undoped_conductivity_over_relaxation_time_by_axis_1e18_per_ohm_m_s": {"a": {"600 K": 1.8e-05, "900 K": 0.0029}, "c": {"600 K": 1.5e-05, "900 K": 0.0024}}, "undoped_carriers_of_each_sign_per_cm3": {"600 K": 480000000000000.0, "900 K": 9.2e+16}, "fermi_level_below_the_valence_band_top_eV": {"300 K": [-0.11, -0.05, 0.01, 0.11], "600 K": [-0.3, -0.18, -0.06, 0.08], "900 K": [-0.52, -0.34, -0.16, 0.04]}, "conductivity_mass_in_electron_masses": {"300 K": [1.1, 1.1, 1.1, 1.4], "600 K": [1.4, 1.4, 1.4, 1.6], "900 K": [1.7, 1.7, 1.7, 1.9]}, "seebeck_mass_in_electron_masses": {"300 K": [2.7, 2.7, 2.8, 3.3], "600 K": [3.0, 3.0, 3.1, 3.1], "900 K": [3.0, 3.0, 3.0, 2.9]}, "highest_power_factor_over_relaxation_time_1e10_W_per_m_K2_s": {"300 K": 18, "600 K": 41, "900 K": 52}, "doping_at_that_power_factor_per_cm3": {"300 K": 5e+20, "600 K": 9e+20, "900 K": 1e+21}, "seebeck_coefficient_at_that_power_factor_microvolt_per_K": {"300 K": 130, "600 K": 164, "900 K": 188}, "gap_of_these_bands_eV": 1.36}, "ground_state": {"method": "r²SCAN", "program": "dft", "energy_above_hull_meV_per_atom": 0, "magnetic_order": "none"}, "notes_on_the_results": {"notes": ["HSE06's levels were calculated at every k-point. A rough fit to them, from r²SCAN's bands, served only to choose the first of those k-points.", "The bands have a gap of 1.36 eV, against a gap of 0.86 eV in r²SCAN with spin–orbit coupling.", "Within 0.3 eV of their top, the valence bands have maxima at the zone-boundary point k = (0.5, 0.5, 0) (2 valleys), at Γ (one valley, 0.01 eV lower), at Γ (one valley, 0.06 eV lower) and at the zone-boundary point k = (0.5, 0.5, 0) (2 valleys, 0.15 eV lower). Here k is in the reciprocal axes of the conventional cell. Valleys with a barrier of under 15 meV between them count as one. Where two bands cross, the interpolation can make the crossing look like a valley.", "The sums count the calculated bands' states within 1.2 eV of the band edges, with BoltzTraP2's limit on the Fermi function's argument (fd._FD_XMAX) set to 60. For the second set, our script finds the mean squared velocity at each energy in bins of 0.005 meV, on up to eight randomly shifted k-meshes.", "BoltzTraP2 interpolated the bands from 138 k-points that symmetry leaves distinct, and misses further points near the edges by about 2 meV. As a check, the sums were repeated with those further points in the interpolation, with other random shifts. That changes the given tables of Seebeck coefficients and conductivities by 9% or less, with a coefficient's size taken as at least 86 μV/K and at most 500.", "The undoped crystal's own electrons and holes change the coefficient by 10 μV/K or more up to 10¹⁸ per cm³ at 900 K, and the second set's often at heavier doping and lower temperature too. Those values hang on the gap, and on giving electrons and holes the same relaxation time.", "The undoped values hang on the gap, and the coefficient above all on the assumption that electrons and holes have the same relaxation time. At 600 and 900 K the two sets disagree even in its sign, so the bands alone don't settle it. At 600 and 900 K they hold only for a perfect crystal, since a real one's defects can outnumber so few carriers. At 300 K so few carriers cross the gap that they aren't given.", "The highest power factor is sought among the dopings of 10¹⁷ to 10²¹ per cm³ that give the coefficient the carriers' own sign, and leave the Fermi level within 0.5 eV of the gap. At 900 K it is still rising at one of those limits.", "The remaining notes are on the crystal's structure and ground state.", "Without spin–orbit coupling, a narrow gap in r²SCAN of a compound of Sb, Te, Hg or Tl can be too wide as well as too narrow."]}, "run_times": {"this_property": ["r²SCAN+SOC single point with band energies, 7 runs (11 atoms, 75 k-points): from 11 s (bands at 8 k-points) to 42 s (bands at 59 k-points) on 16 vCPUs, summing to 2.8 min.", "Gaussian-process model of a hybrid's correction to the bands, 5 runs: 1 to 3 s each on 4 vCPUs (Intel Xeon), summing to 11 s.", "HSE06+SOC single point with band energies, 5 runs (11 atoms, 16 k-points, light settings): from 2.2 min (bands at 9 k-points) to 3.3 min (bands at 12 k-points) on 16 vCPUs, summing to 13 min.", "HSE06+SOC single point with band energies, 3 runs (11 atoms, 16 k-points, light settings): from 5.0 min (bands at 10 k-points) to 1.7 h (bands at 87 k-points) on 16 vCPUs (Intel Xeon), summing to 2.2 h.", "BoltzTraP2, band interpolation and Boltzmann transport, 2 runs (11 atoms, 32 bands): 77 s (138 irreducible k-points) and 81 s (178 irreducible k-points) on 4 vCPUs (AMD EPYC).", "BoltzTraP2, band interpolation and search for valleys (11 atoms, 32 bands, 138 irreducible k-points): 6 s on 4 vCPUs (AMD EPYC).", "Together these used 40 vCPU-hours."]}}